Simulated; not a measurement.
{"step": "NH* → H* + N*", "face": "RhAl(110)", "about": "Part of a network of reactions for the thermal atomic layer deposition of RhAl on itself. The slab was cut from the crystal at rev-vdW-DF2's lattice (a = 2.990 Å), and is 6.4 Å thick, with its lowest 50% of atoms held and Al and Rh outermost. In rev-vdW-DF2 it had the lowest surface energy of 8 endings of 5 low-index faces that aren't polar, each in its smallest cell, at chemical potentials midway between those of the film's equilibria with its two neighbouring solids. In rev-vdW-DF2's tests of this slab with Cl, CO and an adatom, a finer k-mesh than the energies' moved an energy of adsorption by up to 0.04 eV (2.3%), a wider cell (where the site was the same) by 0.009 eV (0.5%), and more held layers by 0.06 eV (3.7%), where the percentages are of those energies' mean size.", "method": "Plane-wave PAW DFT in our DFT code. rev-vdW-DF2 made the structures and vibrations, from starts that learned potentials proposed, and r²SCAN+rVV10, optB88-vdW and RPBE are single points on those structures. optB88-vdW is close kin to rev-vdW-DF2, so their agreement shows little, and RPBE has no dispersion, so it binds large fragments too weakly. A star marks what is adsorbed. Each fragment is alone in its cell on a clean face, where a film that grows is crowded and rough. Energies are electronic, with no zero-point energy unless they say so. The slab is Al32Rh32, with its lowest 32 atoms held, in a cell of 1.01 nm² by 22.5 Å, with a dipole correction. Its k-mesh is 2×2 shifted for structures and 3×3 for energies, which are extrapolated from a Gaussian smearing of 0.2 eV. Each energy had a search for lower electronic states. rev-vdW-DF2's also tested for a magnet, and the other methods have spin only where it found one. Wavenumbers are with the slab held still, so by the reduced mass the stretch of a bond to one of its atoms is too low, by up to about half where that atom is much the lighter. Reactants and products are each at their lowest found, and apart, from runs that aren't among those timed here. Atoms count as bonded within 1.22 times the sum of their covalent radii plus 0.1 Å, and hollows of different stacking aren't told apart.", "search": "The learned potential PET-MAD began 18 scans and 40 guesses with the bonds half made, and refined the lowest, which it also tried at 24 other places. Another learned potential climbed from 32 copies of the lowest tops. DFT tried 2 of the lowest paths, and a lower one may exist. Moves between sites and conformers are taken to be faster than the step. One calculator jumped between all these structures, which is the likely cause of any warning on its trajectory's energy.", "known_errors": ["Against 15 barriers of small molecules on Ru, Rh, Ir and NiAl, derived from measurements (three are those of functionals that match molecular beams, one of them RPBE), the mean absolute error was 0.41 eV (46% of the mean size) in rev-vdW-DF2, 0.50 (55%) in r²SCAN+rVV10, 0.35 (39%) in optB88-vdW and 0.16 (18%) in RPBE. On average rev-vdW-DF2 put the 7 from the gas 0.56 eV (77%) too low, the 5 splittings on the surface 0.29 eV (31%) too low and the 3 recombinations 0.28 eV (22%) too high. In rev-vdW-DF2, 29 differences between them of over 0.2 eV (0.87 on average) were 58% off, and 86% had the right sign. So rev-vdW-DF2 missed our pass mark (0.2 eV and 25%, with differences under 50% off and 85% right in sign). RPBE met it. Trends between faces are barely tested. No measured case had a halogen, a precursor or a large ligand, or was on Mo or a silicide.", "A random 162 steps were searched again on PET-MAD alone, about three times as hard and from another seed. In rev-vdW-DF2 its top was over 0.1 eV lower (about 14% of a typical barrier) in 24, and that much higher in 11. Only 10 of the lower ones were converged saddles that lead to the products, and those were at most 0.5 eV lower.", "As a test of the program alone, VASP made r²SCAN+rVV10 single points on the same structures for 1099 steps of smaller fragments without spin. Its barriers differed from our DFT code's by a mean 0.004 eV (0.6% of their mean size), and by at most 0.03."], "outcome": "The top is a saddle that was converged on DFT's forces, with a negative curvature along its mode. DFT relaxations from its two sides gave the structures before and after it. Those could stop at 0.05 eV/Å, so either may be a shelf and no true minimum.", "top_above_the_reactants_eV": {"rev-vdW-DF2": 1.72, "r²SCAN+rVV10": 1.83, "optB88-vdW": 1.75, "RPBE": 1.81, "range": "0.11 eV, 6% of their mean size (0.11 eV without RPBE)"}, "reaction_energy_eV": {"rev-vdW-DF2": 0.63, "r²SCAN+rVV10": 0.62, "optB88-vdW": 0.65, "RPBE": 0.78, "range": "0.16 eV, 24% of their mean size (0.03 eV without RPBE)", "signs": "agree"}, "rates": {"about": "By transition-state theory, at kT/h over the highest in free energy of the top and the two sides, with no tunnelling, diffusion or count of equivalent paths. Where two fragments meet, a constant is per site, and is to be multiplied by both coverages. The adsorbate's atoms vibrate harmonically on a rigid slab, with imaginary modes and those under 50 cm⁻¹ raised to that, which understates the entropy of what is loosely bound.", "°C": [200, 300, 400], "forward": {"rev-vdW-DF2_zero_point_change_to_the_top_eV": -0.16, "rev-vdW-DF2_prefactor_over_the_top_at_300_°C_per_s": "7.6e+12", "log10_rate_constant_per_s": {"rev-vdW-DF2": [-3.8, -0.8, 1.3], "r²SCAN+rVV10": [-4.9, -1.8, 0.5], "optB88-vdW": [-4.1, -1.0, 1.1], "RPBE": [-4.8, -1.6, 0.6], "range": [1.1, 1.0, 0.8], "range_without_RPBE": [1.1, 1.0, 0.8]}}, "backward": {"rev-vdW-DF2_zero_point_change_to_the_top_eV": -0.02, "rev-vdW-DF2_prefactor_over_the_top_at_300_°C_per_s": "1.0e+13", "log10_rate_constant_per_s": {"rev-vdW-DF2": [1.5, 3.6, 5.0], "r²SCAN+rVV10": [0.3, 2.5, 4.1], "optB88-vdW": [1.5, 3.6, 5.0], "RPBE": [2.2, 4.1, 5.5], "range": [1.9, 1.6, 1.4], "range_without_RPBE": [1.2, 1.1, 0.9]}}}, "in_rev-vdW-DF2": {"apart": {"NH*": "N to 2 Al and 1 Rh", "H*": "H to 1 Al and 2 Rh", "N*": "N to 2 Al and 2 Rh"}, "along_the_path": {"before": {"eV_against_the_top_on_the_structures_mesh": -1.78, "parting_N1–H2_Å": 1.02, "bonded": "N to 2 Al and 1 Rh"}, "top": {"eV_against_the_top_on_the_structures_mesh": 0.0, "parting_N1–H2_Å": 1.63, "bonded": "N to 2 Al and 1 Rh; H to 1 Rh"}, "after": {"eV_against_the_top_on_the_structures_mesh": -0.74, "parting_N1–H2_Å": 3.15, "bonded": "N to 2 Al and 2 Rh; H to 1 Rh"}}, "at_the_top": {"bonds_to_the_slab_Å": {"N1–Al(s)": [1.86, 1.86], "N1–Rh(s)": [2.22], "H2–Rh(s)": [1.64]}, "bader_charge_e": -1.52, "bader_charges_e": {"N1": -1.6, "H2": 0.08}, "work_function_eV": {"clean": 5.05, "with_it": 5.03}, "d_band_centre_of_the_bonded_atoms_when_clean_eV": -1.61, "largest_move_of_a_slab_atom_Å": 0.21, "wavenumbers_cm-1": "1042i 257 364 434 644 1712", "structure_Å": "N1 0.00 0.00 0.88; H2 1.26 -0.89 1.40; Al(s) -1.14 -1.25 0.09; Al(s) 0.80 1.49 0.09; Rh(s) 1.58 -1.12 -0.20"}}, "run_times": ["a search for a fragment's poses with the learned potential PET-MAD (66 atoms): 79 s on 16 vCPUs (AMD EPYC).", "a search for a step's saddles with the learned potential PET-MAD (66 atoms): 320 s on 16 vCPUs (AMD EPYC).", "rev-vdW-DF2 search for a saddle and its ends in our DFT code, with the learned potential PET-MAD choosing the steps (66 atoms): 306 s on 16 vCPUs (AMD EPYC).", "rev-vdW-DF2 relaxation of a slab in our DFT code (64 atoms): 21 s on 16 vCPUs (AMD EPYC).", "rev-vdW-DF2 single point on a slab in our DFT code, with a search for lower electronic states, 3 runs (64 to 66 atoms): 12 to 389 s each on 16 vCPUs (AMD EPYC, Intel Xeon).", "r²SCAN+rVV10 single point on a slab in our DFT code, with a search for lower electronic states, 2 runs (64 to 66 atoms): 55 to 64 s each on 16 vCPUs (AMD EPYC).", "optB88-vdW single point on a slab in our DFT code, with a search for lower electronic states, 2 runs (64 to 66 atoms): 19 to 26 s each on 16 vCPUs (AMD EPYC).", "RPBE single point on a slab in our DFT code, with a search for lower electronic states, 2 runs (64 to 66 atoms): 16 to 55 s each on 16 vCPUs (AMD EPYC, Intel Xeon).", "searches for saddles and their ends with a learned potential, and not DFT (66 atoms): 17 s on one shared H100.", "rev-vdW-DF2 force constants of an adsorbate by finite differences in our DFT code (66 atoms): 422 s on 16 vCPUs (Intel Xeon)."]}